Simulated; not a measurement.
{"material": "amorphous Pb₄₀Te₆₀ oxide", "family": "optical oxide films and glasses", "design": {"base": "Te", "second": "Pb", "second_percent": 40, "third": null, "third_percent": 0, "fourth": null, "fourth_percent": 0}, "nominal_atomic_percent": {"O": 61.54, "Pb": 15.38, "Te": 23.08}, "method": "One cell of this glass, which learned potentials quenched from the melt and DFT then relaxed. One cell's values scatter about the glass's. Springs kept the hot anions from pairing. So fast a quench leaves more disorder than a real glass has, and the composition may really crystallise or unmix. VASP then calculated the cells in r²SCAN+rVV10 at one k-point, without spin. A learned potential proposes how the ions follow a strain or a field, and directions in which it slides are pinned. That can leave one cell's modulus a fifth too high. The moduli are Voigt's averages, an upper bound. Neighbours are counted within 1.32 times the cation's usual distance to its three nearest anions, and their means are over the cations. The mean bond length averages each kind of bond's median. The formation energy is from the elements' crystals and molecules, with no correction. The electrons' responses are plain r²SCAN's. The spectrum is of independent electrons on a finer mesh, with the empty bands raised by HSE06's shift. Tauc's line is fitted where α is 30,000 to 200,000 per cm, and no gap is given where it ends well below the cells' lowest transitions. The index is at 633 nm, from ε∞ in a finite field, with that spectrum's dispersion.", "check_against_measurements": {"summary": "Against measurements on dense films and bulk glasses of oxides and oxynitrides, this method's mean error, and its root-mean-square error in a change, were: density 1% low and 5% (45 cases); Young's modulus 18% low and 21% (29 cases); index 1% high and 3% (34 cases); dielectric constant κ 3% low and 37% (76 cases); Tauc gap 13% low and 23% (31 cases, and 1 with no value). Over amorphous materials of all sorts, they were 1% high and 2% for 50 bond lengths, and 1% high and 13% for 53 coordination numbers. No formation energy or thermal conductivity was compared.", "properties": {"density": {"bar": "met", "least_change_taken_as_resolved": "12%"}, "Young's modulus": {"bar": "missed, with an error in a change of 21% (23% among films), against a bar of 11% and 64% for predicting no change", "least_change_taken_as_resolved": "26%"}, "refractive index": {"bar": "missed, with an error in a change of 4.1% among films, against a bar of 3.5% and 19% for predicting no change", "least_change_taken_as_resolved": "7%"}, "dielectric constant κ": {"bar": "missed, with an error in a change of 37% (45% among films), against a bar of 15% and 90% for predicting no change", "least_change_taken_as_resolved": "57%"}, "Tauc gap": {"bar": "missed, with an error in a change of 23%, against a bar of 9% and 39% for predicting no change", "least_change_taken_as_resolved": "26%"}, "mean bond length": {"bar": "missed, with an error in a change of 2.7% among films, against a bar of 2% and 22% for predicting no change", "least_change_taken_as_resolved": "4%"}, "mean coordination number": {"bar": "missed, with an error in a change of 13% (15% among films), against a bar of 10% and 69% for predicting no change", "least_change_taken_as_resolved": "17%"}}}, "atoms_in_the_cell": {"O": 61, "Pb": 15, "Te": 23}, "density_g_per_cm3": 6.605, "youngs_modulus_gpa": 23.54, "mean_coordination": 4.526, "mean_bond_length_angstrom": 2.22, "formation_energy_ev_per_atom": -1.19, "static_dielectric_constant": 22.743, "refractive_index": 2.203, "tauc_gap_ev": 3.621, "bulk_modulus_gpa": 24.784, "shear_modulus_gpa": 8.773, "electronic_dielectric_constant": 4.551, "hse06_gap_between_levels_at_gamma_ev": 3.702, "failures": [], "structure_from_the_learned_potential": {"cubic_cell_side_angstrom": 12.066, "positions_angstrom": {"O": [[10.605, 10.093, 9.78], [6.57, 7.627, 4.797], [7.514, 1.829, 10.589], [4.805, 1.106, 4.914], [11.946, 2.085, 7.053], [6.044, 7.805, 8.992], [10.889, 5.871, 9.853], [1.123, 5.846, 7.501], [1.715, 5.633, 10.436], [5.095, 0.118, 10.514], [3.136, 7.982, 5.203], [8.889, 0.17, 4.365], [7.801, 8.219, 11.184], [1.613, 4.319, 0.996], [7.9, 4.186, 0.258], [3.208, 9.213, 10.15], [7.932, 8.274, 6.925], [11.735, 4.781, 3.008], [7.841, 10.205, 9.185], [1.866, 3.307, 5.44], [11.555, 1.017, 4.182], [5.295, 4.925, 7.917], [9.737, 10.344, 7.167], [1.393, 8.578, 7.439], [9.464, 3.083, 6.268], [1.646, 10.281, 11.908], [9.884, 7.077, 0.47], [5.56, 9.655, 6.79], [5.25, 0.45, 7.449], [6.841, 2.46, 6.339], [0.282, 2.894, 10.499], [2.394, 7.615, 0.457], [8.484, 9.638, 4.357], [10.177, 0.827, 8.926], [5.037, 7.856, 11.608], [7.87, 7.602, 2.525], [2.632, 1.538, 7.506], [10.925, 4.418, 0.356], [6.452, 10.027, 1.404], [3.845, 4.04, 10.179], [9.412, 4.766, 4.265], [0.624, 7.942, 9.744], [4.971, 4.291, 4.816], [9.758, 2.847, 2.307], [11.719, 11.97, 11.765], [9.933, 2.128, 11.415], [4.32, 11.927, 1.642], [11.435, 9.238, 0.781], [0.25, 11.529, 7.31], [5.395, 10.453, 3.914], [7.732, 4.145, 8.847], [10.402, 11.426, 2.072], [10.483, 5.696, 6.655], [5.455, 2.437, 8.968], [2.2, 5.453, 3.506], [3.595, 3.185, 2.458], [1.353, 9.078, 3.301], [5.685, 2.555, 0.53], [0.232, 7.549, 5.361], [10.308, 8.12, 3.002], [5.192, 5.566, 2.263]], "Pb": [[9.964, 3.229, 9.187], [1.891, 3.692, 8.994], [0.93, 10.338, 9.438], [5.518, 8.006, 2.692], [2.863, 7.312, 8.87], [8.634, 6.036, 10.888], [0.597, 7.261, 2.274], [4.099, 11.09, 5.68], [8.261, 2.319, 4.241], [3.064, 5.487, 5.631], [9.555, 11.788, 10.984], [7.419, 4.667, 6.714], [3.513, 5.389, 0.138], [3.877, 1.349, 0.021], [7.656, 10.871, 6.056]], "Te": [[10.604, 11.509, 3.962], [0.276, 10.899, 1.124], [11.947, 7.215, 7.303], [6.237, 8.976, 10.509], [0.148, 6.582, 10.991], [5.299, 3.873, 3.005], [3.355, 9.161, 12.04], [10.722, 0.394, 7.166], [9.44, 8.65, 1.379], [9.335, 9.2, 8.659], [5.973, 11.495, 2.43], [5.752, 4.273, 9.613], [1.617, 3.797, 2.813], [4.95, 2.171, 6.476], [1.485, 1.554, 6.043], [8.55, 7.772, 4.362], [1.584, 9.019, 5.203], [6.087, 7.862, 6.882], [9.997, 4.696, 2.166], [7.592, 2.362, 0.366], [6.309, 0.718, 9.24], [11.609, 2.615, 0.119], [10.792, 4.226, 5.508]]}}, "structure_relaxed_by_dft": {"cubic_cell_side_angstrom": 12.084, "positions_angstrom": {"O": [[10.529, 10.023, 9.917], [6.5, 7.711, 4.812], [7.769, 2.046, 10.492], [4.881, 1.169, 4.936], [11.993, 2.009, 7.126], [5.916, 7.951, 8.988], [10.802, 5.862, 9.928], [1.102, 5.768, 7.554], [1.573, 5.555, 10.507], [5.583, 0.169, 10.422], [3.209, 7.897, 5.255], [8.872, 0.203, 4.358], [7.801, 8.363, 11.072], [1.631, 4.203, 1.01], [8.045, 4.247, 0.298], [3.189, 9.189, 10.278], [7.818, 8.381, 6.956], [11.788, 4.609, 3.028], [7.807, 10.364, 9.154], [1.81, 3.279, 5.459], [11.496, 1.142, 4.208], [5.352, 5.037, 7.755], [9.771, 10.335, 7.266], [1.426, 8.472, 7.439], [9.492, 3.072, 6.329], [1.582, 10.097, 12.049], [9.81, 7.084, 0.497], [5.513, 9.782, 6.709], [5.316, 0.587, 7.498], [6.841, 2.552, 6.413], [0.349, 2.776, 10.583], [2.421, 7.481, 0.483], [8.465, 9.669, 4.401], [10.233, 0.765, 9.029], [5.072, 7.882, 11.644], [7.81, 7.643, 2.571], [2.714, 1.491, 7.403], [11.006, 4.358, 0.393], [6.45, 10.008, 1.341], [3.817, 4.399, 9.911], [9.489, 4.695, 4.282], [0.585, 7.879, 9.775], [5.021, 4.288, 4.768], [9.667, 2.834, 2.291], [11.77, 11.853, 11.809], [10.031, 2.061, 11.552], [4.427, 11.998, 1.324], [11.399, 9.205, 0.921], [0.26, 11.463, 7.414], [5.196, 10.557, 3.721], [7.726, 4.29, 8.795], [10.438, 11.51, 2.097], [10.547, 5.666, 6.641], [5.463, 2.575, 9.127], [2.209, 5.382, 3.5], [3.656, 3.169, 2.473], [1.44, 8.948, 3.353], [5.759, 2.723, 0.266], [0.297, 7.461, 5.375], [10.24, 8.096, 3.065], [5.149, 5.603, 2.236]], "Pb": [[9.858, 3.162, 9.334], [1.782, 3.712, 8.991], [0.834, 10.284, 9.612], [5.452, 8.02, 2.713], [2.855, 7.244, 8.981], [8.55, 6.108, 10.885], [0.603, 7.165, 2.353], [4.077, 11.197, 5.601], [8.242, 2.35, 4.288], [3.084, 5.42, 5.652], [9.562, 11.778, 11.112], [7.496, 4.765, 6.65], [3.492, 5.324, 0.116], [4.092, 1.358, 11.728], [7.694, 10.903, 6.143]], "Te": [[10.601, 11.626, 3.987], [0.258, 10.843, 1.2], [11.973, 7.156, 7.311], [6.167, 9.078, 10.531], [0.057, 6.559, 11.041], [5.332, 3.911, 2.954], [3.335, 9.076, 0.07], [10.77, 0.319, 7.277], [9.415, 8.64, 1.432], [9.242, 9.231, 8.747], [5.965, 11.519, 2.285], [5.74, 4.487, 9.493], [1.663, 3.71, 2.827], [4.957, 2.245, 6.481], [1.461, 1.523, 6.038], [8.492, 7.809, 4.392], [1.651, 8.916, 5.262], [5.977, 7.983, 6.871], [10.051, 4.649, 2.181], [7.652, 2.445, 0.288], [6.563, 0.978, 9.083], [11.709, 2.569, 0.187], [10.836, 4.157, 5.543]]}}, "run_times": ["melt and quench on the learned potential PET-MAD-S 1.6, 6 runs (99 to 101 atoms): 6,048 to 7,297 s each on 4 vCPUs (AMD EPYC).", "r²SCAN+rVV10 relaxation in VASP, 6 runs (99 to 101 atoms): 683 to 2,410 s each on 16 vCPUs (AMD EPYC, Intel Xeon).", "r²SCAN response to a field in VASP, 3 runs (99 to 101 atoms): 1,692 to 11,611 s each on 16 vCPUs (AMD EPYC, Intel Xeon).", "r²SCAN response to a field in VASP (again, by damped steps, as the Born charges had missed their sum rule), with no result, 2 runs: 4,659 to 8,029 s each on 16 vCPUs (AMD EPYC).", "r²SCAN+rVV10 force constants in VASP, 3 runs (99 to 101 atoms): 584 to 705 s each on 16 vCPUs (AMD EPYC, Intel Xeon).", "r²SCAN+rVV10 elastic constants in VASP, 6 runs (99 to 101 atoms): 985 to 1,909 s each on 16 vCPUs (AMD EPYC, Intel Xeon).", "HSE06 levels in VASP, 4 runs (99 to 101 atoms): 226 to 364 s each on 16 vCPUs (AMD EPYC).", "r²SCAN optical spectrum in VASP, 4 runs (99 to 101 atoms): 772 to 1,154 s each on 16 vCPUs (AMD EPYC, Intel Xeon).", "r²SCAN response to a field in VASP (again, by damped steps, as the Born charges had missed their sum rule) (99 atoms): 1,679 s on 16 vCPUs (Intel Xeon).", "r²SCAN response to a field in VASP, with no result: 13,695 s on 16 vCPUs (AMD EPYC)."]}